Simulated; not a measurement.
{"formula": "LaBeTiN3", "space_group": "P2_1/m", "property": "orbital make-up of the electronic states", "method": {"name": "r²SCAN, with Löwdin's projections of the states", "program": "our DFT code", "known_error": "In our tests on 61 crystals, our DFT code and VASP agreed within 0.05 eV on a centre and 1 point on a share nine times in ten, but another choice of orbitals often changes a share by 10 to 60% of itself, and typically moves a centre by 0.1 eV, or by 0.3 for an early metal's d and 0.7 for a metal's p."}, "notes": ["Our DFT code projects the states on free atoms' orbitals, made orthogonal by Löwdin's method, and our own script averages over energy, so counts and shares are approximate.", "A shell's centre is the mean energy of the middle 80% of its filled states, over all its element's atoms, and its marks are the means around their 10% and 90% points. Its count includes its share of the bonds, so a formally empty shell has one too.", "What a shell has below the lowest energy that is counted, as in the 2s bands of N, O and F, is left out, so its count can be short.", "Energies are from the valence-band top, and states are counted down to −12 eV. A shell may have gaps between its marks, so its centre is a mean and needn't be a level. Weight in a distant band can pull a mark far out, and the centre too.", "The shares of the highest filled and the lowest empty state are means over any states that are degenerate with them. Those within 0.3 eV can differ, since a flatter band nearby can outweigh that state.", "The rest of the states lies in shells that aren't named, such as most elements' outer s, or in no orbital, as between the atoms. Most metals' empty p shells aren't projected on, so their neighbours' counts and shares take in part of that weight.", "The d shell of La is wide enough to take in part of the neighbours' states, so its weight in the filled states can be too high.", "The f shell of La is empty in the free atom, so its count is mixed in from other states, and its weight in the filled states depends much on the projection.", "r²SCAN puts the empty f levels of La too low, so their share of the lowest empty states can be too high."], "values": {"filled_shells": {"La 5d": {"electrons_per_atom": 1.3, "centre_eV": -2.98, "lower_mark_eV": -4.7, "upper_mark_eV": -1.1}, "La 4f": {"electrons_per_atom": 0.3, "centre_eV": -1.9, "lower_mark_eV": -3.9, "upper_mark_eV": -0.6}, "Ti 3d": {"electrons_per_atom": 2.1, "centre_eV": -2.96, "lower_mark_eV": -4.5, "upper_mark_eV": -1.5}, "N 2p": {"electrons_per_atom": 4.1, "centre_eV": -2.59, "lower_mark_eV": -4.6, "upper_mark_eV": -0.8}}, "shares_within_0.3_eV_of_the_valence_band_top_percent": {"N 2p": 86, "La 5d": 4, "Ti 3d": 3, "La 4f": 2, "the rest": 4}, "shares_within_0.3_eV_of_the_conduction_band_bottom_percent": {"La 5d": 35, "Ti 3d": 34, "N 2p": 22, "La 4f": 5, "the rest": 4}, "shares_of_the_highest_filled_state_percent": {"N 2p": 89, "Ti 3d": 3, "La 4f": 3, "La 5d": 1, "the rest": 3}, "shares_of_the_lowest_empty_state_percent": {"La 5d": 36, "N 2p": 28, "Ti 3d": 27, "La 4f": 5, "the rest": 5}}, "structure": {"cell": {"a": 6.796, "b": 3.158, "c": 6.878, "beta": 107.52}, "sites": [["La", "2e", 0.2101, 0.25, 0.2397], ["Be", "2e", 0.0859, 0.25, 0.6036], ["Ti", "2e", 0.6691, 0.25, 0.151], ["N", "2e", 0.1332, 0.25, 0.8603], ["N", "2e", 0.5448, 0.25, 0.8429], ["N", "2e", 0.8259, 0.25, 0.4655]], "relaxed_in": "r²SCAN", "starting_structure": "a calculated one from the Alexandria database"}, "ground_state": {"method": "r²SCAN", "program": "our DFT code", "energy_above_hull_meV_per_atom": 34, "magnetic_order": "none"}, "notes_on_the_results": {"notes": ["The remaining notes are on the crystal's structure and ground state.", "At its size, the gap in r²SCAN is typically 20 to 40% too narrow, by our tests, and can be under half the real one."]}, "run_times": {"this_property": ["Our DFT code, r²SCAN single point with density of states (12 atoms, 225 k-points, 1,458-point k-mesh for the density of states): 30 s on 16 vCPUs (Intel Xeon)."]}}